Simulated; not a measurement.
{"film": "amorphous In–Ga–Zn oxide (In:Ga:Zn = 1:3:2)", "defect": "one added H", "method": "Plane-wave PAW DFT in VASP 6.6.1, with the potentials In_d, Ga_d_GW, Zn, O and H, at 450 eV, in a periodic amorphous cell of about 72 metal atoms, made self-consistent at the one k-point (¼, ¼, ¼). Each run begins with a rough one in PBEsol, which in a charged cell gives a BRMIX warning, as it starts from neutral atoms. Every run is a single point at a structure that r²SCAN relaxed in our DFT code, in a cell that a learned potential had quenched. A defect's structure is a minimum from a search about one site. It needn't be the lowest there, nor its charge the stable one. The cell has one defect for about 100 O, and a uniform background cancels any charge. Its O are matched to the perfect film's by the least movement, which also names any vacant site, and a distance from the defect is from the nearest of that site and its H. r²SCAN and LAK are meta-GGAs, and HSE06 is a screened hybrid. A quadrupole coupling, as NMR sees it, is C_Q = eQV_zz/h, where V_zz is the largest principal value in size of the electric field gradient at the nucleus, with the atoms at rest and no spin. η is that tensor's asymmetry, from 0 to 1, and near 1 the sign of C_Q means little. Q is 2.85783 for ²H, −25.58 for ¹⁷O, 772 for ¹¹⁵In, 107 for ⁷¹Ga and 122 for ⁶⁷Zn, in mb (Pyykkö, Mol. Phys. 116, 1328, 2018), the last good to 8%. The cores are frozen, so their polarisation is left out. The atoms described are any H, any hydroxyl's O, the nearest metal to any H on metal and, where electrons are trapped, the nearby metal or pair of metals whose spheres gain most s electrons in r²SCAN. Beside an H, those must also match the metals that hold the electrons in our DFT code. If that leaves no O or no metal, the most changed one is added, which is that within 4 Å whose 1s level the defect moves most, up or down. In, Ga and Zn count as bonded to O within 2.65, 2.35 and 2.5 Å, and to H within 2.45, 2.2 and 2.25, and H to O within 1.3.", "film's_making": "The film is modelled by 8 cubic, periodic and stoichiometric cells of 168 atoms, with no surface and no hydrogen of their own. A learned potential cooled each from a melt, at 10 K/ps from 1,900 to 700 K, at no pressure. r²SCAN relaxed the cells to zero pressure, though a cube keeps a shear stress of about 1 GPa, and aged them: it put a vacancy (neutral, and +2) or a proton at each O, or a hydride beside each metal atom, relaxed, undid that and relaxed again, and kept any form that was over 0.04 eV lower with no O–O or metal–metal bond. A wider search can still find lower ones. A sputtered or ALD film isn't made so, and its structure may differ.", "known_errors": "Against PySCF's r²SCAN with all electrons in 11 small molecules, the gradients at In, Ga and Zn were on average 10 to 12% too small with the usual potentials, and 2 to 4% with semicore ones, which free the next s and p shells. With either they were about 4% too small at O, and 3% too large at H. In four cells of amorphous InGaZnO₄, semicore potentials raised In's by 10%, Ga's by 9% and Zn's by 4%. No value here is corrected for that. In five defects' cells with the usual potentials, a cutoff of 600 eV or four k-points moved an element's in r²SCAN by under 1% on average. No larger cell was tried, and no second code has repeated a film.", "lab_check": "Against seven measured couplings of Zn, Ga and O in crystalline oxides and hydroxides, r²SCAN's median miss was 20%, which misses our bar of 15%, LAK's 20% and HSE06's 18%. r²SCAN's were 20 to 26% too small at three Ga, 43% at the one Zn, and up to 17% too large at three O. With semicore potentials, which we tried afterwards, its median miss was 18%. We found none at In or H, or in a film.", "series": "Quadrupole couplings: added H atoms in amorphous In–Ga–Zn oxide (In:Ga:Zn = 1:3:2)", "cell": {"name": "cell 3, site 156", "atoms_with_no_defect": "In12 Ga36 Zn24 O96", "side_Å": 12.78, "film's_density_g/cm³": 5.48}, "charge": "+1", "hydrogen_is": "a hydroxyl", "atoms_within_4_Å_of_the_defect_or_described_below,_by_their_numbers_in_this_cell,_xyz_in_Å": "H 168: 0.00 0.00 0.00; O 120: -0.77 -0.01 -0.61; O 78: 1.36 0.01 1.56; O 164: 1.79 0.22 -1.42; Ga 32: -1.12 1.82 -0.85; Zn 53: -1.95 -1.38 0.15; O 156: -0.88 2.31 0.93; Zn 62: 0.40 -0.83 -2.54; O 116: -0.51 -2.52 0.89; Zn 61: 2.70 -0.51 0.10; O 148: 0.28 2.69 -1.64; Ga 39: 0.67 -1.06 2.98; O 153: 0.02 -2.62 -1.93; Ga 43: 2.03 2.09 -1.60; Ga 34: 0.61 -3.40 -0.37; Ga 19: 2.18 1.49 2.40; O 149: -3.42 0.95 0.69; Ga 13: -2.40 1.94 1.94; O 81: 2.63 2.83 -0.04; O 73: -2.64 2.35 -1.61; O 77: -0.93 -0.11 -3.80; O 101: -3.19 -2.01 -1.27; Ga 24: 0.27 3.83 1.03", "nuclei": [{"nucleus": "²H of atom 168", "is": "a hydroxyl's H", "neighbours_(and_how_many_O_each_metal_has)": "nearest O at 0.981 and 2.07 Å; its O has Ga at 1.88 Å (4 O), Zn at 1.97 Å (4 O), Zn at 2.39 Å (5 O)", "C_Q_MHz": {"r²SCAN": 0.247, "LAK": 0.247, "HSE06": 0.249}, "η": {"r²SCAN": 0.08, "LAK": 0.08, "HSE06": 0.08}}, {"nucleus": "¹⁷O of atom 120", "is": "a hydroxyl's O", "neighbours_(and_how_many_O_each_metal_has)": "Ga at 1.88 Å (4 O), Zn at 1.97 Å (4 O), Zn at 2.39 Å (5 O); H at 0.981 Å", "from_the_defect_Å": 0.98, "in_the_perfect_film": "Ga at 1.78 Å (4 O), Zn at 1.87 Å (4 O), Zn at 1.96 Å (4 O)", "moved_from_there_Å": 0.44, "in_the_perfect_film_in_r²SCAN": {"C_Q_MHz": 5.58, "η": 0.53}, "C_Q_MHz": {"r²SCAN": 5.46, "LAK": -5.7, "HSE06": 5.53}, "η": {"r²SCAN": 0.98, "LAK": 0.92, "HSE06": 0.96}}, {"nucleus": "⁷¹Ga of atom 32", "is": "the most changed metal within 4 Å", "neighbours": "O at 1.78, 1.82, 1.86 and 1.88 Å; nearest metal Ga at 3.07 Å", "from_the_defect_Å": 2.3, "in_the_perfect_film": "O at 1.78, 1.82, 1.86 and 1.88 Å; nearest metal Ga at 3.07 Å", "moved_from_there_Å": 0.11, "in_the_perfect_film_in_r²SCAN": {"C_Q_MHz": -18.6, "η": 0.84}, "C_Q_MHz": {"r²SCAN": -15.2, "LAK": -15.2, "HSE06": -15.9}, "η": {"r²SCAN": 0.74, "LAK": 0.76, "HSE06": 0.76}}], "other_atoms_within_4_Å": {"columns": "the atom (and its neighbours), its distance from the defect in Å, C_Q in MHz in the perfect film in r²SCAN, the same here in r²SCAN, LAK and HSE06, and η here in r²SCAN", "rows": ["O 78 (Ga2Zn) 2.07 6.23 5.34 5.08 5.48 0.70", "O 164 (GaZn3) 2.30 2.67 2.76 2.69 2.78 0.33", "Zn 53 (4 O) 2.39 26.6 21.2 21.6 21.4 0.42", "O 156 (Ga3) 2.64 5.95 5.90 5.55 6.07 0.60", "Zn 62 (5 O, was 4 O) 2.70 8.5 14.3 14.8 15.2 0.57", "O 116 (Ga2Zn) 2.72 4.38 3.51 3.32 3.65 0.40", "Zn 61 (4 O) 2.75 49.3 45.2 46.1 45.4 0.67", "O 148 (InGa2) 3.16 4.45 4.76 4.47 4.98 0.73", "Ga 39 (4 O) 3.24 33.0 31.7 31.9 32.7 0.13", "O 153 (InGaZn) 3.25 4.77 5.29 4.96 5.49 0.20", "Ga 43 (4 O) 3.33 -14.2 -16.4 -16.5 -17.0 0.93", "Ga 34 (4 O) 3.48 -17.5 -20.3 -20.5 -21.3 0.95", "Ga 19 (4 O) 3.57 -7.8 5.6 5.6 5.6 0.94", "O 149 (Ga3) 3.62 3.75 -3.48 -3.37 -3.57 0.94", "Ga 13 (4 O) 3.64 20.2 20.9 20.9 21.7 0.27", "O 81 (InGa2) 3.86 -2.76 -2.70 -2.59 -2.80 0.69", "O 73 (Ga2Zn) 3.88 4.88 4.78 4.32 5.02 0.70", "O 77 (GaZn2) 3.91 6.31 6.01 5.70 6.15 0.32", "O 101 (Ga2Zn) 3.97 4.13 4.52 4.22 4.71 0.45", "Ga 24 (4 O) 3.98 28.1 30.9 31.0 31.8 0.56"]}, "run_times": ["r²SCAN ground state, with core levels and field gradients, in VASP, 2 runs (168 to 169 atoms): 658 to 757 s each on 16 vCPUs (AMD EPYC).", "LAK ground state, with core levels and field gradients, in VASP (169 atoms): 949 s on 16 vCPUs (AMD EPYC).", "HSE06 ground state, with core levels and field gradients, in VASP (169 atoms): 3,634 s on 16 vCPUs (AMD EPYC)."]}